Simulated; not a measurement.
{"formula": "La4Cu2ZnMoO12", "space_group": "C2/m", "property": "electric field gradients and quadrupole couplings", "method": {"name": "r²SCAN+U (U = 3 eV on Cu and 2.7 eV on Mo)", "program": "dft", "known_error": "In our tests on 74 crystals, none a known magnet or with a U, 83 quadrupole couplings lay typically 10% from the measured ones, but small ones can be far off, and in four salts with nearly degenerate d orbitals Fe's Mössbauer splittings were mostly 1.6 to 3 times too large."}, "notes": ["The gradients are for atoms at rest. Vzz is the tensor's principal value of largest size. A coupling is the size of eQVzz/h, for the isotope's tabulated quadrupole moment Q (Stone, IAEA, INDC(NDS)-0833, 2021). A site's number counts its element's sites in the structure's order.", "The gradients are those of the magnetic state, whose order, uneven filling of the orbitals or slight distortion can give a site a gradient or an asymmetry that the structure's symmetry forbids. Where it makes a site's atoms differ, the largest is given. An NQR line leaves out the hyperfine field of that order, which would split it.", "The remaining notes are on the crystal's structure and ground state.", "In our tests on ten oxides and oxychlorides of divalent Cu, the gap in r²SCAN with a U missed measured ones by 0.4 eV on average, and was from 1.0 too narrow to 0.4 too wide.", "r²SCAN+U can choose the wrong magnetic order, or give one to a crystal that really has none."], "caution": "Some of these results are doubtful; see the notes after them.", "structure": {"cell": {"a": 13.799, "b": 7.948, "c": 12.949, "beta": 122.17}, "sites": [["La", "2a", 0, 0, 0], ["La", "2b", 0, 0.5, 0], ["La", "4e", 0.25, 0.25, 0], ["La", "4h", 0, 0.2405, 0.5], ["La", "4i", 0.2446, 0, 0.496], ["Cu", "8j", 0.1991, 0.2154, 0.2506], ["Zn", "4i", 0.0225, 0, 0.7527], ["Mo", "4i", 0.4625, 0, 0.2532], ["O", "4i", 0.036, 0, 0.4125], ["O", "4i", 0.1279, 0, 0.9171], ["O", "4i", 0.1303, 0, 0.2524], ["O", "4i", 0.3724, 0, 0.0777], ["O", "4i", 0.4085, 0, 0.7496], ["O", "4i", 0.4535, 0, 0.5743], ["O", "8j", 0.1018, 0.2991, 0.7489], ["O", "8j", 0.1267, 0.2517, 0.0849], ["O", "8j", 0.2071, 0.2458, 0.5837]], "relaxed_in": "r²SCAN+U (U = 3 eV on Cu and 2.7 eV on Mo)", "starting_structure": "a calculated one from the Materials Project"}, "values": {"sites": {"La1": {"Vzz_1e21_V_per_m2": 14.5, "asymmetry": 0.04, "isotope": "139La", "quadrupole_coupling_size_MHz": 72.4, "highest_NQR_line_MHz": 15.5}, "La2": {"Vzz_1e21_V_per_m2": 20.2, "asymmetry": 0.05, "isotope": "139La", "quadrupole_coupling_size_MHz": 101, "highest_NQR_line_MHz": 21.5}, "La3": {"Vzz_1e21_V_per_m2": 21.2, "asymmetry": 0.13, "isotope": "139La", "quadrupole_coupling_size_MHz": 106, "highest_NQR_line_MHz": 22.6}, "La4": {"Vzz_1e21_V_per_m2": 19.4, "asymmetry": 0.14, "isotope": "139La", "quadrupole_coupling_size_MHz": 96.6, "highest_NQR_line_MHz": 20.7}, "La5": {"Vzz_1e21_V_per_m2": 15.8, "asymmetry": 0.13, "isotope": "139La", "quadrupole_coupling_size_MHz": 78.5, "highest_NQR_line_MHz": 16.8}, "Cu": {"Vzz_1e21_V_per_m2": -8.67, "asymmetry": 0.35, "Vzz_axis": "at 89° to its shortest bond (to O)", "isotope": "63Cu", "quadrupole_coupling_size_MHz": 46.1, "highest_NQR_line_MHz": 23.5}, "Zn": {"Vzz_1e21_V_per_m2": -15.9, "asymmetry": 0.8, "isotope": "67Zn", "quadrupole_coupling_size_MHz": 46.9, "highest_NQR_line_MHz": 12.8}, "Mo": {"Vzz_1e21_V_per_m2": -6.52, "asymmetry": 0.58, "isotope": "95Mo", "quadrupole_coupling_size_MHz": 3.47, "highest_NQR_line_MHz": 0.983}, "O1": {"Vzz_1e21_V_per_m2": 4.97, "asymmetry": 0.05, "isotope": "17O", "quadrupole_coupling_size_MHz": 3.08, "highest_NQR_line_MHz": 0.923}, "O2": {"Vzz_1e21_V_per_m2": 5.61, "asymmetry": 0.01, "isotope": "17O", "quadrupole_coupling_size_MHz": 3.48, "highest_NQR_line_MHz": 1.04}, "O3": {"Vzz_1e21_V_per_m2": -8.36, "asymmetry": 0.72, "isotope": "17O", "quadrupole_coupling_size_MHz": 5.17, "highest_NQR_line_MHz": 1.43}, "O4": {"Vzz_1e21_V_per_m2": 0.37, "asymmetry": 0.2, "isotope": "17O", "quadrupole_coupling_size_MHz": 0.227, "highest_NQR_line_MHz": 0.068}, "O5": {"Vzz_1e21_V_per_m2": 2.43, "asymmetry": 0.4, "isotope": "17O", "quadrupole_coupling_size_MHz": 1.51, "highest_NQR_line_MHz": 0.439}, "O6": {"Vzz_1e21_V_per_m2": -0.52, "asymmetry": 0.65, "isotope": "17O", "quadrupole_coupling_size_MHz": 0.324, "highest_NQR_line_MHz": 0.091}, "O7": {"Vzz_1e21_V_per_m2": 2.69, "asymmetry": 0.01, "isotope": "17O", "quadrupole_coupling_size_MHz": 1.67, "highest_NQR_line_MHz": 0.5}, "O8": {"Vzz_1e21_V_per_m2": 5.44, "asymmetry": 0.15, "isotope": "17O", "quadrupole_coupling_size_MHz": 3.37, "highest_NQR_line_MHz": 1.01}, "O9": {"Vzz_1e21_V_per_m2": 5.4, "asymmetry": 0.21, "isotope": "17O", "quadrupole_coupling_size_MHz": 3.34, "highest_NQR_line_MHz": 0.994}}}, "ground_state": {"method": "r²SCAN+U", "program": "dft", "energy_above_hull_meV_per_atom": 18, "magnetic_order": "antiferromagnetic"}, "notes_on_the_results": {"notes": ["By Löwdin's projections, Cu's d orbitals hold 9.29 electrons, and dxy + dx²−y² − (dxz + dyz)/2 − dz² is −0.58, with z along the axis of Vzz. These counts move charge from anions to cations, so they compare only between sites with like neighbours, and to about 0.03 electron. A positive imbalance makes Vzz more positive, but uneven p orbitals, which aren't counted, often outweigh it.", "Where the asymmetry is near 1, Vzz's sign and axis say little.", "The remaining notes are on the crystal's structure and ground state.", "The crystal's relaxation began in space group P-1 with 40 atoms in the primitive cell, and ended within 0.03 Å of the higher symmetry of space group C2/m.", "The electrons with a U may settle in several states, and this is the lowest that a search found in this cell."]}, "run_times": {"this_property": ["r²SCAN+U single point with electric field gradients (40 atoms, 75 k-points, spin-polarised): 3.6 min on 16 vCPUs (AMD EPYC).", "r²SCAN+U single point (40 atoms, 75 k-points, spin-polarised): 3.5 min on 16 vCPUs (AMD EPYC).", "Together these used 1.9 vCPU-hours."]}}